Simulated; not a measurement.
{"formula": "Sc4Pd2CuAg", "space_group": "R-3m", "property": "electric field gradients and quadrupole couplings", "method": {"name": "r²SCAN", "program": "our DFT code", "known_error": "In our tests on 74 crystals, 83 quadrupole couplings of various elements lay typically 10% from the measured ones, and within 25% four times in five, though small ones can be far off."}, "notes": ["The gradients are for atoms at rest. Vzz is the tensor's principal value of largest size. A coupling is the size of eQVzz/h, for the isotope's tabulated quadrupole moment Q (Stone, IAEA, INDC(NDS)-0833, 2021). A site's number counts its element's sites in the structure's order.", "The gradient at Pd is what is left of large parts that cancel. In our repeats of gradients over 0.3 × 10²¹ V/m² that passed our other checks, our DFT code's and VASP's sizes differed by over a quarter at 3 of 36 sites of Pd and 12 of 55 of Pt."], "caution": "Some of these results are doubtful; see the notes after them.", "structure": {"cell": {"a": 4.68, "c": 22.936}, "sites": [["Sc", "6c", 0, 0, 0.1215], ["Sc", "6c", 0, 0, 0.3718], ["Pd", "6c", 0, 0, 0.2491], ["Cu", "3a", 0, 0, 0], ["Ag", "3b", 0, 0, 0.5]], "relaxed_in": "r²SCAN", "starting_structure": "a calculated one from the Alexandria database"}, "values": {"sites": {"Sc1": {"Vzz_1e21_V_per_m2": 0.23, "asymmetry": 0.0, "isotope": "45Sc", "quadrupole_coupling_size_MHz": 1.23, "highest_NQR_line_MHz": 0.264}, "Sc2": {"Vzz_1e21_V_per_m2": -0.28, "asymmetry": 0.0, "isotope": "45Sc", "quadrupole_coupling_size_MHz": 1.51, "highest_NQR_line_MHz": 0.323}, "Pd": {"Vzz_1e21_V_per_m2": -0.11, "asymmetry": 0.0, "isotope": "105Pd", "quadrupole_coupling_size_MHz": 1.68, "highest_NQR_line_MHz": 0.504}, "Cu": {"Vzz_1e21_V_per_m2": 0.66, "asymmetry": 0.0, "Vzz_axis": "along c (towards a neighbouring Sc)", "isotope": "63Cu", "quadrupole_coupling_size_MHz": 3.52, "highest_NQR_line_MHz": 1.76}, "Ag": {"Vzz_1e21_V_per_m2": -1.41, "asymmetry": 0.0}}}, "ground_state": {"method": "r²SCAN", "program": "our DFT code", "energy_above_hull_meV_per_atom": 9, "magnetic_order": "none"}, "notes_on_the_results": {"notes": ["By Löwdin's projections, Cu's d orbitals hold 9.70 electrons, and dxy + dx²−y² − (dxz + dyz)/2 − dz² is 0.00, with z along the axis of Vzz. These counts move charge from anions to cations, so they compare only between sites with like neighbours, and to about 0.03 electron. A positive imbalance makes Vzz more positive, but uneven p orbitals, which aren't counted, often outweigh it.", "At Sc1, Sc2, Pd and Ag, a coarser mesh of k-points may change the gradient by up to a quarter, or by 0.04 × 10²¹ V/m² where it is small."]}, "run_times": {"this_property": ["Our DFT code, r²SCAN single point with electric field gradients (8 atoms, 2,916 k-points): 17 s on 16 vCPUs (AMD EPYC).", "Our DFT code, r²SCAN single point with electric field gradients (8 atoms, 1,372 k-points): 30 s on 4 vCPUs (AMD EPYC).", "Our DFT code, r²SCAN single point (8 atoms, 784 k-points): 31 s on 4 vCPUs (AMD EPYC).", "Together these used 8.6 vCPU-minutes."]}}